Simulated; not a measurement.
{"formula": "Sr3PtO6", "space_group": "R-3", "property": "magnetic ground state among collinear orders", "method": {"name": "r²SCAN", "program": "dft", "known_error": "On oxides and halides that come out as metals without a U in our tests, it told rightly whether a magnet has a net moment or is an antiferromagnet in 25 of 44, and gave moments to 32 of 38 that have no magnetic order. Its competing phases and elements may have used one too. Put on one zero, their energies agreed within 0.13 meV per atom in nine of ten, but about one magnetic run in fifty ended in another state."}, "notes": ["The moments are spins alone, and a site's is that within a sphere whose radius is about 0.4 of its atom's shortest bond.", "A label such as Pt1 counts that element's sites, in the structure's order.", "The values with spin–orbit coupling rest on a further run, with no atom moved and the spins started along c. All the others leave it out.", "Without a U, r²SCAN can turn an insulating oxide or halide with moments into a metal.", "The magnetic orders were compared without spin–orbit coupling, which is strong on Pt, and can change which is lowest.", "r²SCAN can give a metal moments that are too large, or that the real one lacks, and can choose the wrong order."], "caution": "Some of these results are doubtful; see the notes after them.", "values": {"magnetic_order": "ferromagnetic", "kind_of_order_is_decided_in_this_method": true, "net_moment_μB_per_formula_unit": 2.0, "magnetisation_T": 0.15, "site_moments_μB": {"Pt1": 0.58, "Pt2": 0.67, "O1": 0.16, "O2": 0.19}, "spin_polarisation_at_fermi_level_percent": -100, "whole_band_gap_of_the_insulating_spin_eV": 3.48, "with_spin_orbit": {"sizes_of_spin_moments_μB": {"Pt": {"from": 0.4, "to": 0.52}, "O": 0.12}, "net_spin_moment_μB_per_formula_unit": 1.46}, "without_it_on_the_same_k_points": {"sizes_of_spin_moments_μB": {"Pt": 0.63, "O": 0.17}, "net_spin_moment_μB_per_formula_unit": 2.0}, "list_of_orders": [{"order": "parallel spins", "energy_meV_per_magnetic_atom": 0}, {"order": "spins opposed in half of the Pt1–Pt2 pairs at 5.67 Å, 1/6 at 6.01 Å and 1/3 of the Pt1–Pt1 pairs at 6.84 Å", "energy_meV_per_magnetic_atom": 12.2}, {"order": "spins opposed in all of the Pt1–Pt2 pairs at 5.67 Å, 1/3 at 6.01 Å and 2/3 of the Pt1–Pt1 pairs at 6.84 Å", "energy_meV_per_magnetic_atom": 21}]}, "structure": {"cell": {"a": 9.88, "c": 11.34}, "sites": [["Sr", "18f", 0.0409, 0.2696, 0.2014], ["Pt", "3a", 0, 0, 0], ["Pt", "3b", 0, 0, 0.5], ["O", "18f", 0.0266, 0.175, 0.9006], ["O", "18f", 0.0264, 0.1779, 0.405]], "relaxed_in": "r²SCAN", "starting_structure": "a calculated one from the Alexandria database"}, "ground_state": {"method": "r²SCAN", "program": "dft", "energy_above_hull_meV_per_atom": 63}, "notes_on_the_results": {"notes": ["By their coarse meshes of k-points, the list's energies can be several meV off.", "The polarisation is averaged over about 0.1 eV, and is negative since it favours the minority spin.", "This is the lowest state found from 11 collinear starts. The list's distances and energies, per Pt, are from rougher runs with fewer k-points, on the structure relaxed from parallel spins. With the two compared states relaxed and with the full k-points, the best other state of short period lies 14.4 meV per Pt higher. An order that turns over less often, as with two layers up and two down, lies closer to parallel spins, at +11.0 meV per Pt with the full k-points, but isn't counted as the best other state. The list leaves out further states, from +23 up.", "It is a half-metal, with its gap in the majority spin.", "Spin–orbit coupling takes the ground state's density of states at the Fermi level from 0.61 to 0.30 per eV per atom. So large a change may come from a sharp peak, and is then unreliable.", "By the formula's charges, its Pt has four 5d electrons, and in an octahedron spin–orbit coupling usually leaves such an ion with no moment (J = 0). So the real crystal may well have no moments on Pt, and no order of them. In our tests K₂OsBr₆ and Ba₂YIrO₆ kept their moments even with the coupling, though both are really non-magnetic (Warzanowski et al., doi:10.1103/PhysRevB.108.125120, 2023; and Hammerath et al., arXiv:1707.06027, 2017)."]}}